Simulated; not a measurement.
{"material": "amorphous C₇₅H₁₅B₁₀ at 2.943 g/cm³", "nominal_atomic_percent": {"B": 10.0, "C": 75.0, "H": 15.0}, "how_its_cells_were_made": "Learned potentials (NEPs) cooled 6 melts of about 112 atoms (starting temperature 4000 K) at 35 to 140 K/ps, at the stated density. Of several coolings of each, the amorphous one of lowest energy was annealed by the learned potential PET-MAD. The amorphous ones were 6 from NEP89. VASP, in r²SCAN+rVV10 without spin, then relaxed each glass's atoms at 0 K. Springs hindered gas molecules from forming while it was hot. The density is an input. So fast a quench leaves far more dangling bonds than a real film has, and the composition may really crystallise or unmix.", "cell": "Number 5 of 5. One cell's values scatter about the glass's.", "atoms_in_the_cell": {"B": 11, "C": 84, "H": 17}, "structure": {"method": "A learned potential's quench, last relaxed in r²SCAN+rVV10 by our DFT code.", "cubic_cell_side_angstrom": 8.645, "positions_angstrom": {"B": [[8.19, 2.9, 7.29], [4.97, 4.05, 5.99], [2.15, 1.9, 1.37], [7.62, 5.86, 1.93], [4.86, 2.38, 5.0], [2.47, 4.37, 5.28], [3.66, 5.22, 3.86], [1.04, 8.4, 7.11], [5.75, 8.59, 5.12], [6.17, 2.45, 0.7], [2.53, 0.57, 3.15]], "C": [[6.1, 5.04, 6.5], [6.8, 2.29, 7.83], [0.83, 2.39, 3.66], [0.9, 3.34, 8.0], [4.87, 1.2, 2.58], [7.37, 2.07, 4.92], [2.84, 5.47, 0.89], [3.42, 0.55, 5.82], [5.18, 0.02, 0.48], [3.15, 2.91, 3.2], [6.11, 3.98, 0.83], [8.42, 2.82, 5.76], [3.21, 7.15, 7.29], [7.53, 7.61, 6.75], [8.37, 1.02, 0.88], [8.4, 3.44, 1.58], [0.44, 6.25, 1.34], [0.2, 6.57, 8.59], [7.41, 4.5, 1.1], [5.26, 0.15, 7.54], [6.07, 1.47, 5.5], [1.79, 7.12, 6.82], [5.97, 5.83, 3.8], [4.22, 8.5, 4.75], [8.22, 6.44, 4.2], [4.49, 2.48, 3.28], [3.47, 1.83, 0.44], [3.01, 0.77, 8.17], [6.41, 6.87, 1.67], [3.78, 8.63, 7.2], [3.49, 3.11, 8.11], [6.03, 7.75, 6.62], [5.44, 3.41, 3.92], [7.82, 7.76, 3.79], [4.33, 7.37, 0.95], [1.47, 8.25, 3.51], [1.67, 0.56, 8.18], [7.81, 4.13, 3.87], [3.77, 4.52, 0.06], [8.09, 6.47, 5.88], [8.39, 0.11, 6.41], [6.44, 8.15, 3.68], [7.62, 2.14, 1.47], [4.07, 6.21, 6.56], [1.08, 6.02, 7.6], [2.64, 4.18, 3.54], [3.58, 2.07, 5.85], [6.84, 2.98, 3.81], [5.7, 1.68, 7.01], [5.05, 4.76, 3.5], [1.1, 2.33, 5.21], [7.22, 1.79, 2.82], [1.0, 5.87, 3.95], [4.47, 2.69, 6.93], [2.1, 1.97, 2.94], [0.87, 6.15, 6.19], [0.15, 0.04, 3.63], [1.1, 5.08, 5.25], [2.31, 2.86, 5.92], [5.45, 6.39, 6.64], [7.63, 8.55, 0.54], [4.24, 7.43, 2.62], [7.93, 7.47, 8.23], [1.94, 6.95, 3.64], [6.28, 0.63, 2.68], [1.35, 4.71, 2.95], [7.56, 5.11, 6.22], [5.34, 6.29, 0.83], [6.44, 8.39, 1.31], [2.11, 3.15, 7.37], [7.37, 5.48, 3.48], [4.84, 1.43, 1.02], [5.11, 4.94, 0.55], [1.05, 1.16, 0.59], [3.75, 5.02, 5.83], [3.96, 0.15, 3.17], [3.24, 6.59, 3.33], [3.09, 6.88, 0.28], [8.36, 4.24, 5.28], [0.29, 3.67, 3.03], [0.97, 3.74, 0.78], [1.44, 5.1, 1.42], [8.34, 1.41, 3.71], [5.68, 7.03, 3.01]], "H": [[8.51, 0.12, 5.35], [1.92, 3.26, 1.2], [8.01, 4.88, 7.18], [3.71, 5.0, 7.74], [1.15, 1.26, 5.36], [2.25, 7.49, 0.57], [0.86, 7.12, 1.83], [1.74, 5.23, 7.85], [3.92, 7.46, 4.85], [7.99, 1.03, 6.71], [4.96, 4.69, 2.43], [2.37, 0.31, 5.68], [3.38, 5.53, 1.82], [6.07, 4.71, 7.54], [7.35, 1.38, 8.08], [5.88, 6.11, 4.83], [7.72, 4.89, 0.12]]}}, "density": {"method": "It's an input.", "g_per_cm3": 2.94}, "pressure": {"method": "The static pressure at that density, in r²SCAN+rVV10 by our DFT code.", "known_error": "It was within 1.5 GPa of VASP's in 19 films. It depends on the quench, and isn't a prediction of a deposited film's stress.", "caution": "Some of these results are doubtful; see the notes after them.", "gpa": 22.7, "notes_on_the_results": {"caution": ["At this density the quenched network is strongly compressed, so the values below aren't those of a film that is free of stress."]}}, "thermal_conductivity": {"method": "Calculated by the harmonic theory of Allen and Feldman, in r²SCAN+rVV10 without spin, by our plane-wave PAW DFT code. That relaxed the cell's atoms again at its volume, to 0.003 eV/Å, and found its force constants by perturbation theory, at 500 eV and the k-point (¼, ¼, ¼). They were interpolated to 4×4×4 wavevectors, with the long-ranged forces of the Born charges. A mode's diffusivity sums its couplings to the others by the heat flux, and we gave that sum's delta function a Gaussian's standard deviation of 2.9 meV, which is four spacings of the lower half of the modes. The modes have Bose–Einstein statistics, and the structure is frozen at every temperature. Anharmonicity, the long free paths of sound waves, any electrons' heat and a film's interfaces are left out.", "known_error": "It failed its check, and can read far too low. For 17 films of silicon nitride, silicon and carbon at room temperature, it gave a median 0.7 of the measured value, and 0.4 to 1.0 for eight in ten. It told them apart no better than one constant does. Hydrogenated silicon came out at a third of the measured value, and a bulk diamond-like carbon at under a tenth. Three carbon films read 0.8 to 1.5 at room temperature, and 0.4 to 0.9 at 100 K.", "cautions": ["Some of these results are doubtful; see the notes after them."], "at_300_k_w_per_m_k": 2.17, "along_x_y_and_z_at_300_k_w_per_m_k": [2.74, 2.23, 1.55], "by_temperature_w_per_m_k": {"100 K": 0.447, "150 K": 0.887, "200 K": 1.35, "250 K": 1.79, "300 K": 2.17, "400 K": 2.76, "500 K": 3.16, "600 K": 3.44}, "notes_on_the_results": {"cautions": ["In this cell, halving or doubling the Gaussian changes the value at 300 K by 14%.", "In this cell, halving or doubling the Gaussian changes the value at 100 K by 42%."]}}, "dielectric_response": {"method": "Perturbation theory in r²SCAN+rVV10 by our DFT code, on a shifted 2×2×2 mesh, with the ions' part from the harmonic modes at Γ. One soft mode can dominate that part in a cell.", "known_error": "These weren't checked against measurements, and defect levels in a quenched cell's gap can inflate them. In 16 cells the electronic constant was a median 7% above that of a method in VASP, and the static one 11%.", "electronic_dielectric_constant": 12.2, "static_dielectric_constant": 14.9, "mean_born_charges_e": {"B": 0.96, "C": -0.12, "H": -0.03}}, "notes_on_the_results": {"remarks": ["One melt gave no relaxation. The relaxation stalled."]}, "run_times": ["r²SCAN+rVV10 relaxation, perturbation theory with a field and Allen–Feldman sums in our DFT code (112 atoms): 457 s on 16 vCPUs (AMD EPYC)."]}